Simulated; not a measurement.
{"formula": "Cs4In3PuBr12", "space_group": "Im-3m", "property": "Bader charges", "method": {"name": "r²SCAN+U (U = 1 eV on Pu), with Bader's analysis of the density", "program": "our DFT code", "known_error": "In our tests on over 100 crystals, our DFT code's and VASP's mean charges of an element differed by 0.01 e in the median, and by about 0.3 e at most, in perchlorates, where our DFT code's match a calculation with all the electrons."}, "notes": ["A Bader charge is not an oxidation state: in a salt it's usually smaller, and in an alloy it also counts how the atoms share the space.", "Our own script averages the atoms' charges, and gives any maximum of the density on a bond between two like atoms of a non-metal or metalloid to those atoms.", "Electrons between the atoms, as in an electride, count as an atom's unless the density has a maximum there.", "The values leave out spin–orbit coupling.", "The remaining notes are on the crystal's structure and ground state.", "The ground state's moments on plutonium are the spins alone, without the orbital moments that spin–orbit coupling brings. The real moments on plutonium, and their order, may be quite different, and in many such metals they vanish.", "r²SCAN+U can choose the wrong magnetic order, or give one to a crystal that really has none."], "caution": "The crystal's structure or ground state is in some doubt; see the notes after the results.", "values": {"mean_charges_e": {"Cs": 0.89, "In": 0.99, "Pu": 1.87, "Br": -0.7}, "mean_basin_volumes_Å3": {"Cs": 44.2, "In": 22.1, "Pu": 20.9, "Br": 42.6}}, "structure": {"cell": {"a": 11.623}, "sites": [["Cs", "8c", 0.25, 0.25, 0.25], ["In", "6b", 0, 0.5, 0.5], ["Pu", "2a", 0, 0, 0], ["Br", "12d", 0.25, 0, 0.5], ["Br", "12e", 0.2444, 0, 0]], "relaxed_in": "r²SCAN+U (U = 1 eV on Pu)", "starting_structure": "a calculated one from the Alexandria database"}, "ground_state": {"method": "r²SCAN+U", "program": "our DFT code", "energy_above_hull_meV_per_atom": 48, "magnetic_order": "antiferromagnetic", "kind_of_order_is_decided_in_this_method": false}, "notes_on_the_results": {"notes": ["The remaining notes are on the crystal's structure and ground state.", "The magnetic order is undecided, since the lowest states are too close to rank with confidence.", "An order of the f orbitals shifts atoms by up to 0.02 Å, which is averaged out in the structure that is given.", "The crystal comes out as a metal with its U, which suits insulators: a U favours moments, and an order of charges or orbitals that would open a gap can be missed."]}, "run_times": {"this_property": ["Our DFT code, r²SCAN+U single point with Bader charges (40 atoms, 96 k-points, spin-polarised): 8.8 min on 16 vCPUs (Intel Xeon)."]}}